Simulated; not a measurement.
{"formula": "YMgHg2", "space_group": "Fm-3m", "property": "Bader charges", "method": {"name": "r²SCAN, with Bader's analysis of the density", "program": "our DFT code", "known_error": "In our tests on over 100 crystals, our DFT code's and VASP's mean charges of an element differed by 0.01 e in the median, and by about 0.3 e at most, in perchlorates, where our DFT code's match a calculation with all the electrons."}, "notes": ["A Bader charge is not an oxidation state: in a salt it's usually smaller, and in an alloy it also counts how the atoms share the space.", "Our own script averages the atoms' charges, and gives any maximum of the density on a bond between two like atoms of a non-metal or metalloid to those atoms.", "Electrons between the atoms, as in an electride, count as an atom's unless the density has a maximum there.", "The values leave out spin–orbit coupling."], "values": {"mean_charges_e": {"Y": 1.65, "Mg": 1.52, "Hg": -1.58}, "mean_basin_volumes_Å3": {"Y": 16.1, "Mg": 7.2, "Hg": 33.6}}, "structure": {"cell": {"a": 7.13}, "sites": [["Y", "4a", 0, 0, 0], ["Mg", "4b", 0.5, 0.5, 0.5], ["Hg", "8c", 0.25, 0.25, 0.25]], "relaxed_in": "r²SCAN", "starting_structure": "a calculated one from the Materials Project"}, "ground_state": {"method": "r²SCAN", "program": "our DFT code", "energy_above_hull_meV_per_atom": 0, "magnetic_order": "none"}, "run_times": {"this_property": ["Our DFT code, r²SCAN single point with Bader charges (4 atoms, 13×13×13 k-mesh): 11 s on 4 vCPUs (Intel Xeon)."]}}